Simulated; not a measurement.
{"formula": "LaRuAl4Si2", "space_group": "P4/mmm", "property": "relaxed structure and formation energy", "method": {"name": "r²SCAN", "program": "dft", "known_error": "On alloys and other crystals with few anions or none in our tests, it missed measured formation enthalpies by 0.05 eV per atom and volumes by 1.5% on average. Its competing phases and elements may have used one too. Put on one zero, their energies agreed within 0.13 meV per atom in nine of ten, but about one magnetic run in fifty ended in another state."}, "notes": ["A learned potential took the relaxation's first steps, and DFT finished it. No distortion of lower symmetry was looked for, except any that an order of spins or orbitals brings, so the crystal may be unstable against one.", "The hull is built from a list of measured and predicted phases of these elements, in the same method. Most of those were relaxed by a learned potential and then loosely by DFT, which in a few left the potential's cell as it was.", "In our tests the cohesive energies of 22 transition metals missed by 0.4 eV per atom on average, and a compound carries its elements' errors in proportion.", "The states at the Fermi level are averaged over about 0.1 eV.", "The formation energy is relative to double hcp La, hcp Ru, fcc Al and diamond Si.", "Our list of phases has no other structure of this formula, so none was compared."], "values": {"formation_energy_eV_per_atom": -0.576, "energy_above_hull_meV_per_atom": 5, "cohesive_energy_eV_per_atom": 4.82, "band_gap_eV": 0.0, "states_at_fermi_level_per_eV_per_atom": 0.35, "unenhanced_sommerfeld_coefficient_mJ_per_K2_per_mol_of_atoms": 0.83, "density_g_per_cm3": 4.6, "volume_Å3_per_atom": 18.23, "magnetic_order": "none", "dimensions_of_bonding": 3, "is_polar": false, "nearest_neighbours_Å": {"Si–Si": 2.33, "Ru–Al": 2.5, "La–Si": 3.2}, "neighbours": {"La": "8 Si at 3.20 Å and 8 Al at 3.48 Å", "Ru": "8 Al at 2.50 Å [cube]", "Al": "2 Ru at 2.50 Å, 2 Si at 2.64 Å, 5 Al (1 at 2.70 and 4 at 2.98 Å) and 2 La at 3.48 Å", "Si": "1 Si at 2.33 Å, 4 Al at 2.64 Å and 4 La at 3.20 Å"}, "lowest_mixture_of_other_formulas": [{"formula": "LaAlSi2", "space_group": "P-3m1", "share_of_atoms": 0.5, "formation_energy_eV_per_atom": -0.564, "structure_is_from": "the Materials Project"}, {"formula": "Ru4Al13", "space_group": "C2/m", "share_of_atoms": 0.425, "formation_energy_eV_per_atom": -0.57}, {"formula": "RuAl2", "space_group": "Fddd", "share_of_atoms": 0.075, "formation_energy_eV_per_atom": -0.769, "structure_is_from": "the Materials Project"}], "energy_above_that_mixture_meV_per_atom": 5}, "structure": {"cell": {"a": 4.208, "c": 8.238}, "sites": [["La", "1a", 0, 0, 0], ["Ru", "1b", 0, 0, 0.5], ["Al", "4i", 0, 0.5, 0.3359], ["Si", "2h", 0.5, 0.5, 0.1415]], "relaxed_in": "r²SCAN", "before_relaxation": {"source": "a calculated one, made by putting other elements into a structure from the Materials Project or the Crystallography Open Database and relaxing it with the learned potential PET-OMat", "space_group": "P4/mmm", "cell": {"a": 4.22, "c": 8.299}, "sites": [["La", "1a", 0, 0, 0], ["Ru", "1b", 0, 0, 0.5], ["Al", "4i", 0, 0.5, 0.3347], ["Si", "2h", 0.5, 0.5, 0.141]]}}, "notes_on_the_results": {"notes": ["No moments survive from a start with parallel spins."]}, "run_times": {"relaxation_and_ground_state": ["The learned potential PET-MAD, first guess at the structure, which DFT may not use (8 atoms): 11 s on 4 vCPUs (AMD EPYC).", "r²SCAN single point, 4 runs (8 atoms): from 8 s (216 k-points, spin-polarised, light settings) to 11 s (576 k-points) on 4 vCPUs (AMD EPYC), summing to 37 s.", "r²SCAN relaxation (8 atoms, 294 k-points, 6 steps): 18 s on 4 vCPUs (AMD EPYC).", "r²SCAN relaxation (8 atoms, 576 k-points, 4 steps): 10 s on 16 vCPUs (AMD EPYC).", "r²SCAN single point with band energies (8 atoms, 294 k-points, bands at 160 k-points): 15 s on 4 vCPUs (AMD EPYC).", "Together these used 8.1 vCPU-minutes."]}}